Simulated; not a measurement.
{"formula": "SiS2", "space_group": "P2_1/c", "property": "relaxed structure and formation energy", "method": {"name": "r²SCAN", "program": "dft", "known_error": "On compounds other than oxides and halides in our tests, it missed measured formation enthalpies by 0.06 eV per atom and volumes by 1.6% on average. Its competing phases and elements may have used any of our builds. Put on one zero, their energies agreed within 0.13 meV per atom in nine of ten, but about one magnetic run in fifty ended in another state."}, "notes": ["A learned potential took the relaxation's first steps, and DFT finished it. No distortion of lower symmetry was looked for, except any that an order of spins or orbitals brings, so the crystal may be unstable against one.", "The hull is built from a list of measured and predicted phases of these elements, in the same method. Most of those were relaxed by a learned potential and then loosely by DFT, which in a few left the potential's cell as it was.", "A label such as Si1 counts that element's sites, in the structure's order.", "The formation energy is relative to diamond Si and orthorhombic S₈.", "The relaxed crystal is itself among the listed phases, one from the Materials Project.", "The gap in r²SCAN is typically 20 to 30% too narrow, by our tests."], "structure": {"cell": {"a": 7.39, "b": 7.52, "c": 15.081, "beta": 101.89}, "sites": [["Si", "4e", 0.0591, 0.1406, 0.3365], ["Si", "4e", 0.1966, 0.1294, 0.6645], ["Si", "4e", 0.3653, 0.1295, 0.0009], ["S", "4e", 0.0863, 0.611, 0.9036], ["S", "4e", 0.0894, 0.1276, 0.921], ["S", "4e", 0.2242, 0.6228, 0.2308], ["S", "4e", 0.2554, 0.1409, 0.2495], ["S", "4e", 0.4054, 0.1372, 0.5843], ["S", "4e", 0.4143, 0.6184, 0.5713]], "relaxed_in": "r²SCAN", "before_relaxation": {"source": "a calculated one from the Materials Project", "space_group": "P2_1/c", "cell": {"a": 7.445, "b": 7.628, "c": 15.098, "beta": 101.88}, "sites": [["Si", "4e", 0.057, 0.1386, 0.3358], ["Si", "4e", 0.1994, 0.1296, 0.6657], ["Si", "4e", 0.3653, 0.1303, 0.0007], ["S", "4e", 0.0825, 0.6106, 0.9033], ["S", "4e", 0.0883, 0.1314, 0.9213], ["S", "4e", 0.2251, 0.6199, 0.2331], ["S", "4e", 0.2567, 0.141, 0.2501], ["S", "4e", 0.4076, 0.1376, 0.5845], ["S", "4e", 0.4162, 0.6142, 0.5729]]}}, "values": {"formation_energy_eV_per_atom": -0.743, "energy_above_hull_meV_per_atom": 18, "cohesive_energy_eV_per_atom": 4.27, "band_gap_eV": 3.18, "gap_is_direct": true, "least_direct_gap_eV": 3.18, "density_g_per_cm3": 2.24, "volume_Å3_per_atom": 22.78, "magnetic_order": "none", "dimensions_of_bonding": 3, "is_polar": false, "nearest_neighbours_Å": {"Si–S": 2.13}, "neighbours": {"Si1, Si2 and Si3": "4 S at 2.13 to 2.15 Å [SiS₄ tetrahedron, angles 99 to 118°]", "S1, S3 and S6": "2 Si at 2.13 to 2.14 Å (81° apart)", "S2, S4 and S5": "2 Si at 2.14 to 2.15 Å (107 to 109° apart)"}, "shortest_distances_of_other_pairs_Å": {"Si–Si": 2.77}, "lowest_mixture_of_other_formulas": [{"formula": "SiS", "space_group": "Pmna", "share_of_atoms": 0.667, "formation_energy_eV_per_atom": -0.478, "structure_is_from": "the Materials Project"}, {"formula": "S", "share_of_atoms": 0.333}], "energy_above_that_mixture_meV_per_atom": -424}, "measured": ["Measured on SiS2 (Ibam): cohesive energy 4.21 eV per atom (heats of formation).", "Measured on SiS2 (orthorhombic, Ibam): density 2.02 g/cm³.", "Measured on SiS2 (Ibam): density 2020 kg/m³, or 2.02 g/cm³ (298 K).", "Measured on SiS2 (Ibam): density 2020 kg/m³ (298 K).", "Measured on SiS2 (Ibam): formation enthalpy -250.6 kJ/mol (298 K).", "Measured on SiS2 (Ibam): formation enthalpy -250 kJ/mol (298 K, thermochemical tables).", "Measured on SiS2 (I-42d): volume 21.34 Å³/atom (diffraction)."], "notes_on_the_results": {"notes": ["Through its 4 S, each Si shares an edge with 1 Si, and corners with 2 Si (Si–S–Si 107 to 109°).", "The crystal lies 18 meV per atom above another structure of this formula, one built by analogy with a form of GeS₂, in space group P2_1/c too, whose strongest bonds, judged by their lengths, form layers. That structure has a formation energy of −0.761 eV per atom and 26.4 Å³ per atom, and is listed with 48 atoms in its primitive cell. On its own mesh of k-points, that structure's gap is 3.4 eV in r²SCAN.", "Another structure of this formula, a measured one (COD 1010272) in space group Ibam, whose strongest bonds, judged by their lengths, form chains, lies 16 meV per atom below the crystal.", "No moments survive from a start with parallel spins.", "The band gap is direct, at Γ."]}, "run_times": {"relaxation_and_ground_state": ["The learned potential PET-MAD, first guess at the structure, which DFT may not use (36 atoms): 17 s on 4 vCPUs (AMD EPYC).", "r²SCAN single point, 2 runs (36 atoms): 7 s (12 k-points, spin-polarised) and 12 s (48 k-points) on 16 vCPUs (AMD EPYC).", "r²SCAN relaxation (36 atoms, 12 k-points, 5 steps): 9 s on 16 vCPUs (AMD EPYC).", "r²SCAN single point with band energies, 3 runs (36 atoms, 12 k-points): from 12 s (bands at 26 k-points) to 23 s (bands at 59 k-points) on 16 vCPUs (AMD EPYC), summing to 49 s.", "Together these used 22 vCPU-minutes."]}}